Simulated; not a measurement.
{"series": "interstitial H in a stack of amorphous HfO₂ on amorphous Al₂O₃, by its depth at interface 2, amorphous HfO₂ over amorphous Al₂O₃", "what_changes": "its depth, and with it the local bonds and strain, and the potential of any built-in field, which in a glass is an accident of this small cell", "about": "These values are gathered from the members' own records, and the series may have further members that aren't given here. A pair of members is compared in the methods that have both. The methods disagree on it if two put it in opposite orders, each by more than any stated margin, and it's otherwise too close to tell if one is within that margin. Signs are counted likewise. A percentage is null where the mean size is within the margin. Agreement between methods doesn't show that they're right.", "quantities": [{"quantity": "the formation energy of charge +1, in eV, with atoms exchanged with their elements and the Fermi level at the valence edge of amorphous HfO₂", "methods_and_checks": ["Plane-wave PAW DFT, with waves that fade out about a cutoff of 510 eV and end at 561, the one k-point (¼, ¼, ¼) and 0.01 eV of Gaussian smearing. The meta-GGA r²SCAN and the screened hybrid HSE06 each relaxed all the atoms, at a fixed lattice. Each cell is a periodic stack of 200 to 350 atoms or so, and a charge's images are corrected for in a model of layered dielectrics. Each charge has the lowest form that a search found near that site with the charge kept at the defect. Where a level lies outside the stack's gap, one of its charges is only metastable, and may lie several eV over a form that gives its carrier to the bands. A layer's band edges are calculated apart, in the same functional on a k-mesh, and lined up by the potential at its inner atoms. They are the bulk material's, and lack a thin layer's confinement, though a monolayer's are those of the lone sheet. A crystal's have r²SCAN's shift from spin–orbit coupling, which nothing else has, and a glass's lie in the tails of its bands. Against 10 measured levels of dangling bonds at Si and SiC under SiO₂, HSE06 was 0.58 eV off on average (28% of the gap). That failed our check, as it did no better between like cases than predicting no change. On Si its +1/0 levels were on average 0.31 eV too low (28%), and its 0/−1 levels 0.13 eV too high (12%). On SiC those of a C adatom over a second-layer C, which may not be the measured centre, were 2.01 eV too high (62%). Against 46 measured levels of main-group defects in bulk crystals, placed in the middle of such stacks' channels, HSE06 gave a value for 43, and was 0.13 eV off on average (7% of the gap). That missed our marks, but beat predicting no change between like cases. Against 24 measured levels of transition metals placed likewise, HSE06 was 0.18 eV off on average (13% of the gap). That passed our check. Against 9 measured levels in insulators, which are less surely assigned, HSE06 gave a value for 7, and was 0.54 eV off on average (8% of the insulator's calculated gap), mostly too low. That missed our marks, but beat predicting no change between like cases. Against 36 measured valence offsets at insulators, HSE06 was 0.73 eV off on average (36% of their size), mostly too low. That missed our marks, but beat predicting no change between like cases. HSE06's isotropic hyperfine couplings were a median of 22% from 9 measured ones. That missed our marks, but beat predicting no change between like cases."], "members": [{"member": "4.9 Å into the amorphous Al₂O₃ from interface 2, amorphous HfO₂ over amorphous Al₂O₃ (started beside O185)", "note": "In charge 0 the atoms ended in different forms in HSE06 and r²SCAN, so part of their difference is one of structure.", "HSE06": -2.82, "HISS": -3.38, "r²SCAN": -1.97}, {"member": "1.9 Å into the amorphous Al₂O₃ from interface 2, amorphous HfO₂ over amorphous Al₂O₃ (started beside O214)", "note": "In HSE06's charge 0 the H is no atom or hydride, but still a proton on an anion, and each electron beyond charge +1 lies on the stack's own atoms beside it. In HSE06's charge −1 the atoms that have moved or rebonded reach nearly or right across the cell, so that form may need its own periodic images. ", "HSE06": -2.76, "HISS": -3.34, "r²SCAN": -1.91}, {"member": "1.9 Å into the amorphous Al₂O₃ from interface 2, amorphous HfO₂ over amorphous Al₂O₃ (started beside O203)", "note": "In HSE06's charge −1 the atoms that have moved or rebonded reach nearly or right across the cell, so that form may need its own periodic images. ", "HISS": -3.34, "r²SCAN": -1.91}, {"member": "1.9 Å into the amorphous Al₂O₃ from interface 2, amorphous HfO₂ over amorphous Al₂O₃ (started beside O202)", "note": "In HSE06's charge 0 the H is no atom or hydride, but still a proton on an anion, and each electron beyond charge +1 lies on the stack's own atoms beside it.", "HISS": -3.34, "r²SCAN": -1.91}, {"member": "0.6 Å into the amorphous HfO₂ from interface 2, amorphous HfO₂ over amorphous Al₂O₃ (started beside O230)", "note": "In HSE06's charge 0 the H is no atom or hydride, but still a proton on an anion, and each electron beyond charge +1 lies on the stack's own atoms beside it. In HSE06's charge −1 the atoms that have moved or rebonded reach nearly or right across the cell, so that form may need its own periodic images. A cell of twice the area gave no check of it. In a cell of twice the area, charge 0 didn't stay at the defect or gave no result, so it may be bound only by the small cell.", "HSE06": -2.9, "HISS": -3.5, "r²SCAN": -2.06}, {"member": "0.7 Å into the amorphous HfO₂ from interface 2, amorphous HfO₂ over amorphous Al₂O₃ (started beside O177)", "note": "In HSE06's charge 0 the H is no atom or hydride, but still a proton on an anion, and each electron beyond charge +1 lies on the stack's own atoms beside it. In HSE06's charge −1 the atoms that have moved or rebonded reach nearly or right across the cell, so that form may need its own periodic images. A cell of twice the area gave no check of it. In a cell of twice the area, charge 0 didn't stay at the defect or gave no result, so it may be bound only by the small cell.", "HSE06": -2.96, "HISS": -3.57, "r²SCAN": -2.12}, {"member": "1.9 Å into the amorphous HfO₂ from interface 2, amorphous HfO₂ over amorphous Al₂O₃ (started beside O198)", "note": "In HSE06's charge 0 the H is no atom or hydride, but still a proton on an anion, and each electron beyond charge +1 lies on the stack's own atoms beside it.", "HSE06": -3.49, "HISS": -4.14, "r²SCAN": -2.63}, {"member": "4.7 Å into the amorphous HfO₂ from interface 2, amorphous HfO₂ over amorphous Al₂O₃ (started beside O114)", "note": "In HSE06's charge 0 the H is no atom or hydride, but still a proton on an anion, and each electron beyond charge +1 lies on the stack's own atoms beside it. A cell of twice the area moves HSE06's energy of charge −1 by +0.21 eV, so the values aren't converged to better than that.", "HSE06": -2.97, "HISS": -3.57, "r²SCAN": -2.12}]}, {"quantity": "the level +1/−1, in eV over the valence edge of amorphous HfO₂", "methods_and_checks": ["Plane-wave PAW DFT, with waves that fade out about a cutoff of 510 eV and end at 561, the one k-point (¼, ¼, ¼) and 0.01 eV of Gaussian smearing. The meta-GGA r²SCAN and the screened hybrid HSE06 each relaxed all the atoms, at a fixed lattice. Each cell is a periodic stack of 200 to 350 atoms or so, and a charge's images are corrected for in a model of layered dielectrics. Each charge has the lowest form that a search found near that site with the charge kept at the defect. Where a level lies outside the stack's gap, one of its charges is only metastable, and may lie several eV over a form that gives its carrier to the bands. A layer's band edges are calculated apart, in the same functional on a k-mesh, and lined up by the potential at its inner atoms. They are the bulk material's, and lack a thin layer's confinement, though a monolayer's are those of the lone sheet. A crystal's have r²SCAN's shift from spin–orbit coupling, which nothing else has, and a glass's lie in the tails of its bands. Against 10 measured levels of dangling bonds at Si and SiC under SiO₂, HSE06 was 0.58 eV off on average (28% of the gap). That failed our check, as it did no better between like cases than predicting no change. On Si its +1/0 levels were on average 0.31 eV too low (28%), and its 0/−1 levels 0.13 eV too high (12%). On SiC those of a C adatom over a second-layer C, which may not be the measured centre, were 2.01 eV too high (62%). Against 46 measured levels of main-group defects in bulk crystals, placed in the middle of such stacks' channels, HSE06 gave a value for 43, and was 0.13 eV off on average (7% of the gap). That missed our marks, but beat predicting no change between like cases. Against 24 measured levels of transition metals placed likewise, HSE06 was 0.18 eV off on average (13% of the gap). That passed our check. Against 9 measured levels in insulators, which are less surely assigned, HSE06 gave a value for 7, and was 0.54 eV off on average (8% of the insulator's calculated gap), mostly too low. That missed our marks, but beat predicting no change between like cases. Against 36 measured valence offsets at insulators, HSE06 was 0.73 eV off on average (36% of their size), mostly too low. That missed our marks, but beat predicting no change between like cases. HSE06's isotropic hyperfine couplings were a median of 22% from 9 measured ones. That missed our marks, but beat predicting no change between like cases."], "members": [{"member": "in charge +1, 4.9 Å into the amorphous Al₂O₃ from interface 2, amorphous HfO₂ over amorphous Al₂O₃; in charge −1, 4.7 Å into the amorphous Al₂O₃ from interface 2, amorphous HfO₂ over amorphous Al₂O₃ (started beside O185)", "note": "In charge 0 the atoms ended in different forms in HSE06 and r²SCAN, so part of their difference is one of structure.", "HSE06": 3.75, "HISS": 4.35, "TASK": 3.23, "r²SCAN": 2.95}, {"member": "in charge +1, 1.9 Å into the amorphous Al₂O₃ from interface 2, amorphous HfO₂ over amorphous Al₂O₃; in charge −1, 0.1 Å into the amorphous HfO₂ from interface 2, amorphous HfO₂ over amorphous Al₂O₃ (started beside O214)", "note": "In HSE06's charge 0 the H is no atom or hydride, but still a proton on an anion, and each electron beyond charge +1 lies on the stack's own atoms beside it. In HSE06's charge −1 the atoms that have moved or rebonded reach nearly or right across the cell, so that form may need its own periodic images. ", "HSE06": 3.26, "HISS": 3.8, "TASK": 2.84, "r²SCAN": 2.46}, {"member": "in charge +1, 1.9 Å into the amorphous Al₂O₃ from interface 2, amorphous HfO₂ over amorphous Al₂O₃; in charge −1, 0.1 Å into the amorphous HfO₂ from interface 2, amorphous HfO₂ over amorphous Al₂O₃ (started beside O203)", "note": "In HSE06's charge −1 the atoms that have moved or rebonded reach nearly or right across the cell, so that form may need its own periodic images. ", "HSE06": 3.26, "HISS": 3.8, "TASK": 2.84, "r²SCAN": 2.46}, {"member": "in charge +1, 1.9 Å into the amorphous Al₂O₃ from interface 2, amorphous HfO₂ over amorphous Al₂O₃; in charge −1, 2.3 Å into the amorphous HfO₂ from interface 2, amorphous HfO₂ over amorphous Al₂O₃ (started beside O202)", "note": "In HSE06's charge 0 the H is no atom or hydride, but still a proton on an anion, and each electron beyond charge +1 lies on the stack's own atoms beside it.", "HSE06": 3.46, "HISS": 4.02, "TASK": 2.9, "r²SCAN": 2.63}, {"member": "in charge +1, 0.6 Å into the amorphous HfO₂ from interface 2, amorphous HfO₂ over amorphous Al₂O₃; in charge −1, 0.2 Å into the amorphous HfO₂ from interface 2, amorphous HfO₂ over amorphous Al₂O₃ (started beside O230)", "note": "In HSE06's charge 0 the H is no atom or hydride, but still a proton on an anion, and each electron beyond charge +1 lies on the stack's own atoms beside it. In HSE06's charge −1 the atoms that have moved or rebonded reach nearly or right across the cell, so that form may need its own periodic images. A cell of twice the area gave no check of it. In a cell of twice the area, charge 0 didn't stay at the defect or gave no result, so it may be bound only by the small cell.", "HSE06": 3.34, "HISS": 3.88, "TASK": 2.88, "r²SCAN": 2.53}, {"member": "in charge +1, 0.7 Å into the amorphous HfO₂ from interface 2, amorphous HfO₂ over amorphous Al₂O₃; in charge −1, 0.1 Å into the amorphous HfO₂ from interface 2, amorphous HfO₂ over amorphous Al₂O₃ (started beside O177)", "note": "In HSE06's charge 0 the H is no atom or hydride, but still a proton on an anion, and each electron beyond charge +1 lies on the stack's own atoms beside it. In HSE06's charge −1 the atoms that have moved or rebonded reach nearly or right across the cell, so that form may need its own periodic images. A cell of twice the area gave no check of it. In a cell of twice the area, charge 0 didn't stay at the defect or gave no result, so it may be bound only by the small cell.", "HSE06": 3.37, "HISS": 3.92, "TASK": 2.91}, {"member": "in charge +1, 1.9 Å into the amorphous HfO₂ from interface 2, amorphous HfO₂ over amorphous Al₂O₃; in charge −1, 3.5 Å into the amorphous HfO₂ from interface 2, amorphous HfO₂ over amorphous Al₂O₃ (started beside O198)", "note": "In HSE06's charge 0 the H is no atom or hydride, but still a proton on an anion, and each electron beyond charge +1 lies on the stack's own atoms beside it.", "HSE06": 3.78, "HISS": 4.38, "TASK": 3.17, "r²SCAN": 2.95}, {"member": "in charge +1, 4.7 Å into the amorphous HfO₂ from interface 2, amorphous HfO₂ over amorphous Al₂O₃; in charge −1, 4.2 Å into the amorphous HfO₂ from interface 2, amorphous HfO₂ over amorphous Al₂O₃ (started beside O114)", "note": "In HSE06's charge 0 the H is no atom or hydride, but still a proton on an anion, and each electron beyond charge +1 lies on the stack's own atoms beside it. A cell of twice the area moves HSE06's energy of charge −1 by +0.21 eV, so the values aren't converged to better than that.", "HSE06": 3.44, "HISS": 4.01, "TASK": 2.78, "r²SCAN": 2.58}]}, {"quantity": "the level +1/0, in eV over the valence edge of amorphous HfO₂", "methods_and_checks": ["Plane-wave PAW DFT, with waves that fade out about a cutoff of 510 eV and end at 561, the one k-point (¼, ¼, ¼) and 0.01 eV of Gaussian smearing. The meta-GGA r²SCAN and the screened hybrid HSE06 each relaxed all the atoms, at a fixed lattice. Each cell is a periodic stack of 200 to 350 atoms or so, and a charge's images are corrected for in a model of layered dielectrics. Each charge has the lowest form that a search found near that site with the charge kept at the defect. Where a level lies outside the stack's gap, one of its charges is only metastable, and may lie several eV over a form that gives its carrier to the bands. A layer's band edges are calculated apart, in the same functional on a k-mesh, and lined up by the potential at its inner atoms. They are the bulk material's, and lack a thin layer's confinement, though a monolayer's are those of the lone sheet. A crystal's have r²SCAN's shift from spin–orbit coupling, which nothing else has, and a glass's lie in the tails of its bands. Against 10 measured levels of dangling bonds at Si and SiC under SiO₂, HSE06 was 0.58 eV off on average (28% of the gap). That failed our check, as it did no better between like cases than predicting no change. On Si its +1/0 levels were on average 0.31 eV too low (28%), and its 0/−1 levels 0.13 eV too high (12%). On SiC those of a C adatom over a second-layer C, which may not be the measured centre, were 2.01 eV too high (62%). Against 46 measured levels of main-group defects in bulk crystals, placed in the middle of such stacks' channels, HSE06 gave a value for 43, and was 0.13 eV off on average (7% of the gap). That missed our marks, but beat predicting no change between like cases. Against 24 measured levels of transition metals placed likewise, HSE06 was 0.18 eV off on average (13% of the gap). That passed our check. Against 9 measured levels in insulators, which are less surely assigned, HSE06 gave a value for 7, and was 0.54 eV off on average (8% of the insulator's calculated gap), mostly too low. That missed our marks, but beat predicting no change between like cases. Against 36 measured valence offsets at insulators, HSE06 was 0.73 eV off on average (36% of their size), mostly too low. That missed our marks, but beat predicting no change between like cases. HSE06's isotropic hyperfine couplings were a median of 22% from 9 measured ones. That missed our marks, but beat predicting no change between like cases."], "members": [{"member": "in charge +1, 4.9 Å into the amorphous Al₂O₃ from interface 2, amorphous HfO₂ over amorphous Al₂O₃; in charge 0, 4.6 Å into the amorphous Al₂O₃ from interface 2, amorphous HfO₂ over amorphous Al₂O₃ (started beside O185)", "note": "In HSE06 these two charges are never the lowest together. In charge 0 the atoms ended in different forms in HSE06 and r²SCAN, so part of their difference is one of structure."}, {"member": "in charge +1, 1.9 Å into the amorphous Al₂O₃ from interface 2, amorphous HfO₂ over amorphous Al₂O₃; in charge 0, 1.9 Å into the amorphous Al₂O₃ from interface 2, amorphous HfO₂ over amorphous Al₂O₃ (started beside O202)", "note": "In HSE06 these two charges are never the lowest together. In HSE06's charge 0 the H is no atom or hydride, but still a proton on an anion, and each electron beyond charge +1 lies on the stack's own atoms beside it.", "HSE06": 4.46, "HISS": 5.14, "TASK": 3.95, "r²SCAN": 3.64}, {"member": "in charge +1, 1.9 Å into the amorphous Al₂O₃ from interface 2, amorphous HfO₂ over amorphous Al₂O₃; in charge 0, 1.3 Å into the amorphous Al₂O₃ from interface 2, amorphous HfO₂ over amorphous Al₂O₃ (started beside O214)", "note": "In HSE06 these two charges are never the lowest together. In HSE06's charge 0 the H is no atom or hydride, but still a proton on an anion, and each electron beyond charge +1 lies on the stack's own atoms beside it. In HSE06's charge −1 the atoms that have moved or rebonded reach nearly or right across the cell, so that form may need its own periodic images. ", "HSE06": 4.58, "HISS": 5.18, "TASK": 4.43, "r²SCAN": 3.8}, {"member": "in charge +1, 1.9 Å into the amorphous Al₂O₃ from interface 2, amorphous HfO₂ over amorphous Al₂O₃; in charge 0, 0.3 Å into the amorphous Al₂O₃ from interface 2, amorphous HfO₂ over amorphous Al₂O₃ (started beside O203)", "note": "In HSE06 these two charges are never the lowest together. In HSE06's charge −1 the atoms that have moved or rebonded reach nearly or right across the cell, so that form may need its own periodic images. ", "HSE06": 5.18, "HISS": 5.86, "TASK": 4.77, "r²SCAN": 4.22}, {"member": "in charge +1, 0.6 Å into the amorphous HfO₂ from interface 2, amorphous HfO₂ over amorphous Al₂O₃; in charge 0, 0.8 Å into the amorphous Al₂O₃ from interface 2, amorphous HfO₂ over amorphous Al₂O₃ (started beside O230)", "note": "In HSE06 these two charges are never the lowest together. In HSE06's charge 0 the H is no atom or hydride, but still a proton on an anion, and each electron beyond charge +1 lies on the stack's own atoms beside it. In HSE06's charge −1 the atoms that have moved or rebonded reach nearly or right across the cell, so that form may need its own periodic images. A cell of twice the area gave no check of it. In a cell of twice the area, charge 0 didn't stay at the defect or gave no result, so it may be bound only by the small cell.", "HSE06": 4.89, "HISS": 5.51, "TASK": 4.64, "r²SCAN": 4.1}, {"member": "in charge +1, 0.7 Å into the amorphous HfO₂ from interface 2, amorphous HfO₂ over amorphous Al₂O₃; in charge 0, 0.8 Å into the amorphous Al₂O₃ from interface 2, amorphous HfO₂ over amorphous Al₂O₃ (started beside O177)", "note": "In HSE06 these two charges are never the lowest together. In HSE06's charge 0 the H is no atom or hydride, but still a proton on an anion, and each electron beyond charge +1 lies on the stack's own atoms beside it. In HSE06's charge −1 the atoms that have moved or rebonded reach nearly or right across the cell, so that form may need its own periodic images. A cell of twice the area gave no check of it. In a cell of twice the area, charge 0 didn't stay at the defect or gave no result, so it may be bound only by the small cell.", "HSE06": 4.95, "HISS": 5.58, "TASK": 4.69}, {"member": "in charge +1, 1.9 Å into the amorphous HfO₂ from interface 2, amorphous HfO₂ over amorphous Al₂O₃; in charge 0, 2.3 Å into the amorphous HfO₂ from interface 2, amorphous HfO₂ over amorphous Al₂O₃ (started beside O198)", "note": "In HSE06 these two charges are never the lowest together. In HSE06's charge 0 the H is no atom or hydride, but still a proton on an anion, and each electron beyond charge +1 lies on the stack's own atoms beside it.", "HSE06": 5.07, "HISS": 5.69, "TASK": 4.57, "r²SCAN": 4.2}, {"member": "in charge +1, 4.7 Å into the amorphous HfO₂ from interface 2, amorphous HfO₂ over amorphous Al₂O₃; in charge 0, 4.5 Å into the amorphous HfO₂ from interface 2, amorphous HfO₂ over amorphous Al₂O₃ (started beside O114)", "note": "In HSE06 these two charges are never the lowest together. In HSE06's charge 0 the H is no atom or hydride, but still a proton on an anion, and each electron beyond charge +1 lies on the stack's own atoms beside it. A cell of twice the area moves HSE06's energy of charge −1 by +0.21 eV, so the values aren't converged to better than that.", "HSE06": 4.79, "HISS": 5.41, "TASK": 4.47, "r²SCAN": 3.95}]}, {"quantity": "the formation energy of charge −1, in eV, with atoms exchanged with their elements and the Fermi level at the valence edge of amorphous HfO₂", "methods_and_checks": ["Plane-wave PAW DFT, with waves that fade out about a cutoff of 510 eV and end at 561, the one k-point (¼, ¼, ¼) and 0.01 eV of Gaussian smearing. The meta-GGA r²SCAN and the screened hybrid HSE06 each relaxed all the atoms, at a fixed lattice. Each cell is a periodic stack of 200 to 350 atoms or so, and a charge's images are corrected for in a model of layered dielectrics. Each charge has the lowest form that a search found near that site with the charge kept at the defect. Where a level lies outside the stack's gap, one of its charges is only metastable, and may lie several eV over a form that gives its carrier to the bands. A layer's band edges are calculated apart, in the same functional on a k-mesh, and lined up by the potential at its inner atoms. They are the bulk material's, and lack a thin layer's confinement, though a monolayer's are those of the lone sheet. A crystal's have r²SCAN's shift from spin–orbit coupling, which nothing else has, and a glass's lie in the tails of its bands. Against 10 measured levels of dangling bonds at Si and SiC under SiO₂, HSE06 was 0.58 eV off on average (28% of the gap). That failed our check, as it did no better between like cases than predicting no change. On Si its +1/0 levels were on average 0.31 eV too low (28%), and its 0/−1 levels 0.13 eV too high (12%). On SiC those of a C adatom over a second-layer C, which may not be the measured centre, were 2.01 eV too high (62%). Against 46 measured levels of main-group defects in bulk crystals, placed in the middle of such stacks' channels, HSE06 gave a value for 43, and was 0.13 eV off on average (7% of the gap). That missed our marks, but beat predicting no change between like cases. Against 24 measured levels of transition metals placed likewise, HSE06 was 0.18 eV off on average (13% of the gap). That passed our check. Against 9 measured levels in insulators, which are less surely assigned, HSE06 gave a value for 7, and was 0.54 eV off on average (8% of the insulator's calculated gap), mostly too low. That missed our marks, but beat predicting no change between like cases. Against 36 measured valence offsets at insulators, HSE06 was 0.73 eV off on average (36% of their size), mostly too low. That missed our marks, but beat predicting no change between like cases. HSE06's isotropic hyperfine couplings were a median of 22% from 9 measured ones. That missed our marks, but beat predicting no change between like cases."], "members": [{"member": "4.7 Å into the amorphous Al₂O₃ from interface 2, amorphous HfO₂ over amorphous Al₂O₃ (started beside O185)", "note": "In charge 0 the atoms ended in different forms in HSE06 and r²SCAN, so part of their difference is one of structure.", "HSE06": 4.69, "HISS": 5.31, "r²SCAN": 3.94}, {"member": "0.1 Å into the amorphous HfO₂ from interface 2, amorphous HfO₂ over amorphous Al₂O₃ (started beside O203)", "note": "In HSE06's charge −1 the atoms that have moved or rebonded reach nearly or right across the cell, so that form may need its own periodic images. ", "HSE06": 3.77, "HISS": 4.26, "r²SCAN": 3.01}, {"member": "0.1 Å into the amorphous HfO₂ from interface 2, amorphous HfO₂ over amorphous Al₂O₃ (started beside O214)", "note": "In HSE06's charge 0 the H is no atom or hydride, but still a proton on an anion, and each electron beyond charge +1 lies on the stack's own atoms beside it. In HSE06's charge −1 the atoms that have moved or rebonded reach nearly or right across the cell, so that form may need its own periodic images. ", "HSE06": 3.77, "HISS": 4.26, "r²SCAN": 3.01}, {"member": "0.1 Å into the amorphous HfO₂ from interface 2, amorphous HfO₂ over amorphous Al₂O₃ (started beside O177)", "note": "In HSE06's charge 0 the H is no atom or hydride, but still a proton on an anion, and each electron beyond charge +1 lies on the stack's own atoms beside it. In HSE06's charge −1 the atoms that have moved or rebonded reach nearly or right across the cell, so that form may need its own periodic images. A cell of twice the area gave no check of it. In a cell of twice the area, charge 0 didn't stay at the defect or gave no result, so it may be bound only by the small cell.", "HSE06": 3.77, "HISS": 4.26, "r²SCAN": 3.01}, {"member": "0.2 Å into the amorphous HfO₂ from interface 2, amorphous HfO₂ over amorphous Al₂O₃ (started beside O230)", "note": "In HSE06's charge 0 the H is no atom or hydride, but still a proton on an anion, and each electron beyond charge +1 lies on the stack's own atoms beside it. In HSE06's charge −1 the atoms that have moved or rebonded reach nearly or right across the cell, so that form may need its own periodic images. A cell of twice the area gave no check of it. In a cell of twice the area, charge 0 didn't stay at the defect or gave no result, so it may be bound only by the small cell.", "HSE06": 3.77, "HISS": 4.26, "r²SCAN": 3.01}, {"member": "2.3 Å into the amorphous HfO₂ from interface 2, amorphous HfO₂ over amorphous Al₂O₃ (started beside O202)", "note": "In HSE06's charge 0 the H is no atom or hydride, but still a proton on an anion, and each electron beyond charge +1 lies on the stack's own atoms beside it."}, {"member": "3.5 Å into the amorphous HfO₂ from interface 2, amorphous HfO₂ over amorphous Al₂O₃ (started beside O198)", "note": "In HSE06's charge 0 the H is no atom or hydride, but still a proton on an anion, and each electron beyond charge +1 lies on the stack's own atoms beside it.", "HSE06": 4.07, "HISS": 4.61, "r²SCAN": 3.26}, {"member": "4.2 Å into the amorphous HfO₂ from interface 2, amorphous HfO₂ over amorphous Al₂O₃ (started beside O114)", "note": "In HSE06's charge 0 the H is no atom or hydride, but still a proton on an anion, and each electron beyond charge +1 lies on the stack's own atoms beside it. A cell of twice the area moves HSE06's energy of charge −1 by +0.21 eV, so the values aren't converged to better than that.", "HSE06": 3.91, "HISS": 4.45, "r²SCAN": 3.05}]}, {"quantity": "the level 0/−1, in eV over the valence edge of amorphous HfO₂", "methods_and_checks": ["Plane-wave PAW DFT, with waves that fade out about a cutoff of 510 eV and end at 561, the one k-point (¼, ¼, ¼) and 0.01 eV of Gaussian smearing. The meta-GGA r²SCAN and the screened hybrid HSE06 each relaxed all the atoms, at a fixed lattice. Each cell is a periodic stack of 200 to 350 atoms or so, and a charge's images are corrected for in a model of layered dielectrics. Each charge has the lowest form that a search found near that site with the charge kept at the defect. Where a level lies outside the stack's gap, one of its charges is only metastable, and may lie several eV over a form that gives its carrier to the bands. A layer's band edges are calculated apart, in the same functional on a k-mesh, and lined up by the potential at its inner atoms. They are the bulk material's, and lack a thin layer's confinement, though a monolayer's are those of the lone sheet. A crystal's have r²SCAN's shift from spin–orbit coupling, which nothing else has, and a glass's lie in the tails of its bands. Against 10 measured levels of dangling bonds at Si and SiC under SiO₂, HSE06 was 0.58 eV off on average (28% of the gap). That failed our check, as it did no better between like cases than predicting no change. On Si its +1/0 levels were on average 0.31 eV too low (28%), and its 0/−1 levels 0.13 eV too high (12%). On SiC those of a C adatom over a second-layer C, which may not be the measured centre, were 2.01 eV too high (62%). Against 46 measured levels of main-group defects in bulk crystals, placed in the middle of such stacks' channels, HSE06 gave a value for 43, and was 0.13 eV off on average (7% of the gap). That missed our marks, but beat predicting no change between like cases. Against 24 measured levels of transition metals placed likewise, HSE06 was 0.18 eV off on average (13% of the gap). That passed our check. Against 9 measured levels in insulators, which are less surely assigned, HSE06 gave a value for 7, and was 0.54 eV off on average (8% of the insulator's calculated gap), mostly too low. That missed our marks, but beat predicting no change between like cases. Against 36 measured valence offsets at insulators, HSE06 was 0.73 eV off on average (36% of their size), mostly too low. That missed our marks, but beat predicting no change between like cases. HSE06's isotropic hyperfine couplings were a median of 22% from 9 measured ones. That missed our marks, but beat predicting no change between like cases."], "members": [{"member": "in charge 0, 4.6 Å into the amorphous Al₂O₃ from interface 2, amorphous HfO₂ over amorphous Al₂O₃; in charge −1, 4.7 Å into the amorphous Al₂O₃ from interface 2, amorphous HfO₂ over amorphous Al₂O₃ (started beside O185)", "note": "In HSE06 these two charges are never the lowest together. In charge 0 the atoms ended in different forms in HSE06 and r²SCAN, so part of their difference is one of structure."}, {"member": "in charge 0, 1.3 Å into the amorphous Al₂O₃ from interface 2, amorphous HfO₂ over amorphous Al₂O₃; in charge −1, 0.1 Å into the amorphous HfO₂ from interface 2, amorphous HfO₂ over amorphous Al₂O₃ (started beside O214)", "note": "In HSE06 these two charges are never the lowest together. In HSE06's charge 0 the H is no atom or hydride, but still a proton on an anion, and each electron beyond charge +1 lies on the stack's own atoms beside it. In HSE06's charge −1 the atoms that have moved or rebonded reach nearly or right across the cell, so that form may need its own periodic images. ", "HSE06": 1.94, "HISS": 2.42, "TASK": 1.26, "r²SCAN": 1.12}, {"member": "in charge 0, 0.8 Å into the amorphous Al₂O₃ from interface 2, amorphous HfO₂ over amorphous Al₂O₃; in charge −1, 0.1 Å into the amorphous HfO₂ from interface 2, amorphous HfO₂ over amorphous Al₂O₃ (started beside O177)", "note": "In HSE06 these two charges are never the lowest together. In HSE06's charge 0 the H is no atom or hydride, but still a proton on an anion, and each electron beyond charge +1 lies on the stack's own atoms beside it. In HSE06's charge −1 the atoms that have moved or rebonded reach nearly or right across the cell, so that form may need its own periodic images. A cell of twice the area gave no check of it. In a cell of twice the area, charge 0 didn't stay at the defect or gave no result, so it may be bound only by the small cell.", "HSE06": 1.78, "HISS": 2.25, "TASK": 1.12, "r²SCAN": 0.96}, {"member": "in charge 0, 0.8 Å into the amorphous Al₂O₃ from interface 2, amorphous HfO₂ over amorphous Al₂O₃; in charge −1, 0.2 Å into the amorphous HfO₂ from interface 2, amorphous HfO₂ over amorphous Al₂O₃ (started beside O230)", "note": "In HSE06 these two charges are never the lowest together. In HSE06's charge 0 the H is no atom or hydride, but still a proton on an anion, and each electron beyond charge +1 lies on the stack's own atoms beside it. In HSE06's charge −1 the atoms that have moved or rebonded reach nearly or right across the cell, so that form may need its own periodic images. A cell of twice the area gave no check of it. In a cell of twice the area, charge 0 didn't stay at the defect or gave no result, so it may be bound only by the small cell.", "HSE06": 1.78, "HISS": 2.25, "TASK": 1.12, "r²SCAN": 0.96}, {"member": "in charge 0, 0.3 Å into the amorphous Al₂O₃ from interface 2, amorphous HfO₂ over amorphous Al₂O₃; in charge −1, 0.1 Å into the amorphous HfO₂ from interface 2, amorphous HfO₂ over amorphous Al₂O₃ (started beside O203)", "note": "In HSE06 these two charges are never the lowest together. In HSE06's charge −1 the atoms that have moved or rebonded reach nearly or right across the cell, so that form may need its own periodic images. ", "HSE06": 1.35, "HISS": 1.74, "TASK": 0.91, "r²SCAN": 0.7}, {"member": "in charge 0, 1.9 Å into the amorphous Al₂O₃ from interface 2, amorphous HfO₂ over amorphous Al₂O₃; in charge −1, 2.3 Å into the amorphous HfO₂ from interface 2, amorphous HfO₂ over amorphous Al₂O₃ (started beside O202)", "note": "In HSE06 these two charges are never the lowest together. In HSE06's charge 0 the H is no atom or hydride, but still a proton on an anion, and each electron beyond charge +1 lies on the stack's own atoms beside it.", "HSE06": 2.46, "HISS": 2.9, "TASK": 1.85, "r²SCAN": 1.62}, {"member": "in charge 0, 2.3 Å into the amorphous HfO₂ from interface 2, amorphous HfO₂ over amorphous Al₂O₃; in charge −1, 3.5 Å into the amorphous HfO₂ from interface 2, amorphous HfO₂ over amorphous Al₂O₃ (started beside O198)", "note": "In HSE06 these two charges are never the lowest together. In HSE06's charge 0 the H is no atom or hydride, but still a proton on an anion, and each electron beyond charge +1 lies on the stack's own atoms beside it.", "HSE06": 2.5, "HISS": 3.07, "TASK": 1.77, "r²SCAN": 1.69}, {"member": "in charge 0, 4.5 Å into the amorphous HfO₂ from interface 2, amorphous HfO₂ over amorphous Al₂O₃; in charge −1, 4.2 Å into the amorphous HfO₂ from interface 2, amorphous HfO₂ over amorphous Al₂O₃ (started beside O114)", "note": "In HSE06 these two charges are never the lowest together. In HSE06's charge 0 the H is no atom or hydride, but still a proton on an anion, and each electron beyond charge +1 lies on the stack's own atoms beside it. A cell of twice the area moves HSE06's energy of charge −1 by +0.21 eV, so the values aren't converged to better than that.", "HSE06": 2.1, "HISS": 2.6, "TASK": 1.08, "r²SCAN": 1.21}]}, {"quantity": "the formation energy of charge 0, in eV, with atoms exchanged with their elements", "methods_and_checks": ["Plane-wave PAW DFT, with waves that fade out about a cutoff of 510 eV and end at 561, the one k-point (¼, ¼, ¼) and 0.01 eV of Gaussian smearing. The meta-GGA r²SCAN and the screened hybrid HSE06 each relaxed all the atoms, at a fixed lattice. Each cell is a periodic stack of 200 to 350 atoms or so, and a charge's images are corrected for in a model of layered dielectrics. Each charge has the lowest form that a search found near that site with the charge kept at the defect. Where a level lies outside the stack's gap, one of its charges is only metastable, and may lie several eV over a form that gives its carrier to the bands. A layer's band edges are calculated apart, in the same functional on a k-mesh, and lined up by the potential at its inner atoms. They are the bulk material's, and lack a thin layer's confinement, though a monolayer's are those of the lone sheet. A crystal's have r²SCAN's shift from spin–orbit coupling, which nothing else has, and a glass's lie in the tails of its bands. Against 10 measured levels of dangling bonds at Si and SiC under SiO₂, HSE06 was 0.58 eV off on average (28% of the gap). That failed our check, as it did no better between like cases than predicting no change. On Si its +1/0 levels were on average 0.31 eV too low (28%), and its 0/−1 levels 0.13 eV too high (12%). On SiC those of a C adatom over a second-layer C, which may not be the measured centre, were 2.01 eV too high (62%). Against 46 measured levels of main-group defects in bulk crystals, placed in the middle of such stacks' channels, HSE06 gave a value for 43, and was 0.13 eV off on average (7% of the gap). That missed our marks, but beat predicting no change between like cases. Against 24 measured levels of transition metals placed likewise, HSE06 was 0.18 eV off on average (13% of the gap). That passed our check. Against 9 measured levels in insulators, which are less surely assigned, HSE06 gave a value for 7, and was 0.54 eV off on average (8% of the insulator's calculated gap), mostly too low. That missed our marks, but beat predicting no change between like cases. Against 36 measured valence offsets at insulators, HSE06 was 0.73 eV off on average (36% of their size), mostly too low. That missed our marks, but beat predicting no change between like cases. HSE06's isotropic hyperfine couplings were a median of 22% from 9 measured ones. That missed our marks, but beat predicting no change between like cases."], "members": [{"member": "4.6 Å into the amorphous Al₂O₃ from interface 2, amorphous HfO₂ over amorphous Al₂O₃ (started beside O185)", "note": "In charge 0 the atoms ended in different forms in HSE06 and r²SCAN, so part of their difference is one of structure."}, {"member": "1.9 Å into the amorphous Al₂O₃ from interface 2, amorphous HfO₂ over amorphous Al₂O₃ (started beside O202)", "note": "In HSE06's charge 0 the H is no atom or hydride, but still a proton on an anion, and each electron beyond charge +1 lies on the stack's own atoms beside it.", "HSE06": 1.7, "HISS": 1.81, "r²SCAN": 1.73}, {"member": "1.3 Å into the amorphous Al₂O₃ from interface 2, amorphous HfO₂ over amorphous Al₂O₃ (started beside O214)", "note": "In HSE06's charge 0 the H is no atom or hydride, but still a proton on an anion, and each electron beyond charge +1 lies on the stack's own atoms beside it. In HSE06's charge −1 the atoms that have moved or rebonded reach nearly or right across the cell, so that form may need its own periodic images. ", "HSE06": 1.83, "HISS": 1.84, "r²SCAN": 1.89}, {"member": "0.8 Å into the amorphous Al₂O₃ from interface 2, amorphous HfO₂ over amorphous Al₂O₃ (started beside O177)", "note": "In HSE06's charge 0 the H is no atom or hydride, but still a proton on an anion, and each electron beyond charge +1 lies on the stack's own atoms beside it. In HSE06's charge −1 the atoms that have moved or rebonded reach nearly or right across the cell, so that form may need its own periodic images. A cell of twice the area gave no check of it. In a cell of twice the area, charge 0 didn't stay at the defect or gave no result, so it may be bound only by the small cell.", "HSE06": 1.99, "HISS": 2.01, "r²SCAN": 2.05}, {"member": "0.8 Å into the amorphous Al₂O₃ from interface 2, amorphous HfO₂ over amorphous Al₂O₃ (started beside O230)", "note": "In HSE06's charge 0 the H is no atom or hydride, but still a proton on an anion, and each electron beyond charge +1 lies on the stack's own atoms beside it. In HSE06's charge −1 the atoms that have moved or rebonded reach nearly or right across the cell, so that form may need its own periodic images. A cell of twice the area gave no check of it. In a cell of twice the area, charge 0 didn't stay at the defect or gave no result, so it may be bound only by the small cell.", "HSE06": 1.99, "HISS": 2.01, "r²SCAN": 2.05}, {"member": "0.3 Å into the amorphous Al₂O₃ from interface 2, amorphous HfO₂ over amorphous Al₂O₃ (started beside O203)", "note": "In HSE06's charge −1 the atoms that have moved or rebonded reach nearly or right across the cell, so that form may need its own periodic images. ", "HSE06": 2.42, "HISS": 2.52, "r²SCAN": 2.31}, {"member": "2.3 Å into the amorphous HfO₂ from interface 2, amorphous HfO₂ over amorphous Al₂O₃ (started beside O198)", "note": "In HSE06's charge 0 the H is no atom or hydride, but still a proton on an anion, and each electron beyond charge +1 lies on the stack's own atoms beside it.", "HSE06": 1.57, "HISS": 1.54, "r²SCAN": 1.57}, {"member": "4.5 Å into the amorphous HfO₂ from interface 2, amorphous HfO₂ over amorphous Al₂O₃ (started beside O114)", "note": "In HSE06's charge 0 the H is no atom or hydride, but still a proton on an anion, and each electron beyond charge +1 lies on the stack's own atoms beside it. A cell of twice the area moves HSE06's energy of charge −1 by +0.21 eV, so the values aren't converged to better than that.", "HSE06": 1.81, "HISS": 1.84, "r²SCAN": 1.83}]}]}